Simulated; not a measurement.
{"formula": "AuSn4", "space_group": "Ccce", "property": "phonon spectrum", "method": {"name": "harmonic phonons by finite displacements in r²SCAN", "program": "The DFT code for the forces and phonopy 4.13 for the interpolation, with our own scripts for the force constants and sums", "known_error": "In our tests on crystals that r²SCAN makes metals without moments, the entropy at 298 K was typically 2% from the measured one and at worst 13% too low (13 crystals), the highest optical frequency at Γ, without any longitudinal shift, typically 4% and at worst 14% (14), and the zone's boundary wasn't tested."}, "notes": ["The force constants are from frozen waves at 6 distinct wavevectors, on a superlattice that is at least 13 Å across. The softest waves were calculated again with more k-points.", "The electrons are smeared by 0.15 eV, which weakens any anomaly that comes from the Fermi surface.", "The sums over the modes are given whether or not the crystal survives to each temperature, and leave out anharmonicity, thermal expansion and the electrons' part.", "The k-points can move a metal's low modes far: in our tests a denser mesh raised one by half in one metal, and made a large imaginary one real in another.", "An instability that the Fermi surface causes between the calculated wavevectors could be missed, as could a weak one to a uniform strain.", "The Debye temperature is that of a Debye spectrum with the same mean frequency, and can lie far from the usual one, which rests on the sound waves.", "The dispersion's lines are in the reciprocal axes of the conventional cell, and run from Γ up to the wave that doubles the primitive cell. A point with * is interpolated, which is least sure for the lowest branches, and can make a real mode imaginary.", "Wavevectors q are in the reciprocal axes of the conventional cell. After ≡ comes the shortest equivalent one.", "The values leave out spin–orbit coupling.", "The remaining notes are on the crystal's structure and ground state.", "r²SCAN puts grey tin, the reference for Sn, about 0.1 eV per atom too far below white tin, the metal (against the real difference in Mehl et al., arXiv:2010.07168). So a metal's formation energy can be about 0.1 eV too high for each Sn atom, as our fit to measured intermetallics also finds, with a wide scatter. That changes its energy above the hull only where elemental Sn is a competing phase."], "values": {"has_imaginary_modes": false, "highest_frequency_cm-1": 137, "optical_frequencies_at_gamma_cm-1": [31, 39, 43, 46, 53, 60, 61, 62, 67, 69, 69, 72, 76, 89, 96, 100, 107, 110, 114, 115, 117, 120, 124, 125, 129, 131, 137], "frequencies_at_zone_boundary_cm-1": {"q = (1, 0, 0) ≡ (0, 1, 0)": [17, 18, 35, 43, 45, 51, 52, 53, 56, 60, 60, 64, 65, 71, 76, 78, 102, 103, 109, 112, 112, 114, 116, 116, 119, 120, 120, 122, 128, 130], "q = (0, 0, 1/2)": [25, 25, 35, 35, 45, 45, 48, 48, 62, 62, 63, 63, 76, 76, 77, 77, 98, 98, 98, 98, 107, 107, 114, 114, 124, 124, 128, 128, 131, 131], "q = (1/2, 1/2, 0)": [31, 31, 39, 39, 41, 41, 48, 48, 57, 57, 69, 69, 73, 73, 88, 88, 98, 98, 102, 102, 111, 111, 114, 114, 117, 117, 125, 125, 129, 129], "q = (1, 0, 1/2) ≡ (0, 1, 1/2)": [36, 36, 39, 39, 43, 43, 45, 45, 56, 56, 67, 67, 75, 75, 92, 92, 99, 99, 102, 102, 114, 114, 119, 119, 120, 120, 122, 122, 126, 126], "q = (1/2, 1/2, 1/2)": [37, 37, 38, 38, 42, 42, 50, 50, 53, 53, 68, 68, 75, 75, 80, 80, 98, 98, 107, 107, 110, 110, 117, 117, 120, 120, 125, 125, 131, 131]}, "dispersion_cm-1": {"(ζ, 0, 0)": {"ζ = 0": [0, 0, 0, 31, 39, 43, 46, 53, 60, 61, 62, 67, 69, 69, 72, 76, 89, 96, 100, 107, 110, 114, 115, 117, 119, 124, 125, 129, 131, 137], "ζ = 1/2*": [29, 39, 39, 40, 40, 40, 41, 52, 55, 57, 64, 71, 72, 78, 84, 94, 95, 95, 102, 105, 111, 111, 114, 114, 115, 118, 124, 126, 129, 131], "ζ = 1": [17, 18, 35, 43, 45, 51, 52, 53, 56, 60, 60, 64, 65, 71, 76, 78, 102, 103, 109, 112, 112, 114, 116, 116, 119, 120, 120, 122, 128, 130]}, "(0, ζ, 0)": {"ζ = 0": [0, 0, 0, 31, 39, 43, 46, 53, 60, 61, 62, 67, 69, 69, 72, 76, 89, 96, 100, 107, 110, 114, 115, 117, 119, 124, 125, 129, 131, 137], "ζ = 1/2*": [11, 14, 35, 37, 38, 41, 51, 54, 57, 60, 62, 66, 69, 70, 73, 76, 98, 99, 99, 109, 113, 115, 115, 116, 119, 122, 125, 127, 127, 134], "ζ = 1": [17, 18, 35, 43, 45, 51, 52, 53, 56, 60, 60, 64, 65, 71, 76, 78, 102, 103, 109, 112, 112, 114, 116, 116, 119, 120, 120, 122, 128, 130]}, "(0, 0, ζ)": {"ζ = 0": [0, 0, 0, 31, 39, 43, 46, 53, 60, 61, 62, 67, 69, 69, 72, 76, 89, 96, 100, 107, 110, 114, 115, 117, 119, 124, 125, 129, 131, 137], "ζ = 1/4*": [12, 22, 34, 35, 37, 43, 46, 51, 56, 59, 65, 67, 69, 73, 74, 84, 88, 98, 99, 105, 107, 109, 117, 118, 121, 123, 126, 130, 130, 135], "ζ = 1/2": [25, 25, 35, 35, 45, 45, 48, 48, 62, 62, 63, 63, 76, 76, 77, 77, 98, 98, 98, 98, 107, 107, 114, 114, 124, 124, 128, 128, 131, 131]}}, "density_of_states": {"bin_width_cm-1": 10, "percent_of_modes": [0, 1, 3, 9, 12, 9, 7, 8, 4, 7, 8, 15, 14, 3]}, "mean_frequency_cm-1": 83, "mean_frequency_by_element_cm-1": {"Au": 70, "Sn": 86}, "debye_temperature_of_the_mean_frequency_K": 158, "widest_gap_cm-1": 0, "zero_point_energy_meV_per_atom": 15.4, "vibrational_free_energy_meV_per_atom": {"50 K": 13, "100 K": 4, "200 K": -31, "298 K": -78, "600 K": -267, "1000 K": -577}, "vibrational_entropy_J_per_K_mol_atoms": {"50 K": 11.5, "100 K": 24.8, "200 K": 40.9, "298 K": 50.7, "600 K": 68.0, "1000 K": 80.7}, "isochoric_heat_capacity_J_per_K_mol_atoms": {"50 K": 15.8, "100 K": 21.9, "200 K": 24.1, "298 K": 24.6, "600 K": 24.8, "1000 K": 24.9}, "isochoric_specific_heat_at_298_K_J_per_g_K": 0.183, "mean_on_site_force_constant_N_per_m": {"Au": 71, "Sn": 59}, "rms_displacement_along_one_axis_at_298_K_Å": {"Au": 0.13, "Sn": 0.134}, "rms_displacement_along_one_axis_at_0_K_Å": {"Au": 0.04, "Sn": 0.046}, "rms_displacement_by_axis_at_298_K_Å": {"Au": {"a": 0.124, "b": 0.143, "c": 0.121}, "Sn": {"a": 0.131, "b": 0.137, "c": 0.136}}}, "measured": ["Measured on AuSn4 (phase not stated): standard entropy 59.9 cal/(mol K) (298.15 K)."], "structure": {"origin_choice": 2, "cell": {"a": 6.577, "b": 11.853, "c": 6.538}, "sites": [["Au", "4a", 0, 0.25, 0.25], ["Sn", "16i", 0.1647, 0.1194, 0.5852]], "relaxed_in": "r²SCAN", "starting_structure": "a measured one from the Crystallography Open Database"}, "ground_state": {"method": "r²SCAN", "program": "dft", "energy_above_hull_meV_per_atom": 85, "magnetic_order": "none"}, "notes_on_the_results": {"notes": ["The zone's boundary is listed only where a wave doubles the cell. The softest mode there has 74% of its kinetic energy on Sn and 26% on Au, and moves the atoms mostly along c.", "The spectrum has no gap wider than 6 cm⁻¹.", "The remaining notes are on the crystal's structure and ground state.", "The crystal's relaxation began in space group Aea2 with 10 atoms in the primitive cell, and ended within 0.03 Å of the higher symmetry of space group Ccce."]}, "run_times": {"this_property": ["r²SCAN single point, 42 runs: from 15 s (10 atoms, 480 k-points) to 3.0 min (20 atoms, 240 k-points) on 16 vCPUs, summing to 67 min.", "phonopy, phonon spectrum and thermal properties from given force constants (10 atoms): 2 s on 4 vCPUs (AMD EPYC).", "phonopy, phonon density of states from given force constants (10 atoms): 2 s on 4 vCPUs (AMD EPYC).", "phonopy, phonon dispersion from given force constants (10 atoms): 2 s on 4 vCPUs (AMD EPYC).", "Together these used 18 vCPU-hours."]}}